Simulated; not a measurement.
{"series": "Core levels after adsorption of MoO2Cl2 on bare HfO₂", "what_changes": "its form and face", "about": "These values are gathered from the members' own records, and the series may have further members that aren't given here. A pair of members is compared in the methods that have both. The methods disagree on it if two put it in opposite orders, each by more than any stated margin, and it's otherwise too close to tell if one is within that margin. Signs are counted likewise. A percentage is null where the mean size is within the margin. Agreement between methods doesn't show that they're right.", "quantities": [{"quantity": "Mo 3d5/2 binding energy from the clean face's vacuum level, in eV", "methods_and_checks": ["Plane-wave PAW DFT in VASP 6.6.1, as the difference of total energies with and without a core hole, corrected on a surface for the hole's periodic images. Each functional takes the same structure, which r²SCAN+rVV10 in our DFT code relaxed, mostly from a learned potential's proposal. Each element's binding energies are tied to one measured line, so the functionals' agreement on their size shows little, and it's their changes between members that test them. The runs have a frozen core, and on our test molecules r²SCAN's 2p shifts of Al, Si, P and S were on average 6 to 7% larger than all-electron PySCF's, by up to 0.6 eV, and some metals' were off by as large a share or more. A small shift whose initial- and final-state parts nearly cancel can be off by a larger one. A member with unlike atoms of an element gives the sort that its note names. Unless the quantity names an element, that atom can be of another element from one member to the next, as the one that binds comes first. Outside metals each face has its own zero, its vacuum level, so a change of binding energy between faces includes that of their potentials, and spectra wouldn't show it as it stands. Members can differ in their site and coverage, and their own records have the known errors."], "members": [{"member": "bare monoclinic HfO₂(-111)", "note": "3d5/2 of Mo in MoO2Cl2, bonded to 2 O and 2 Cl, and to 2 O of the surface; its own record has a doubt; its sort is unchecked against measurements. Its energy was slow to settle, probably as electrons drifted into a level that the hole pulls down, so every functional's value may include some or all of that transfer.", "r²SCAN": 237.6, "HSE06": 238.41, "PBEsol": 237.09}, {"member": "bare monoclinic HfO₂(001)", "note": "3d5/2 of Mo in MoO2Cl2, bonded to 2 O and 2 Cl, and to 2 O of the surface; its own record has a doubt; its sort is unchecked against measurements. Its energy was slow to settle, probably as electrons drifted into a level that the hole pulls down, so every functional's value may include some or all of that transfer.", "r²SCAN": 238.09, "HSE06": 238.87, "PBEsol": 237.56}], "agreement": {"margin": 0.1, "all methods": {"on_each_member's_sign": {"agree": 2, "disagree": 0}, "on_each_pair's_order": {"agree": 1, "disagree": 0}}, "HSE06 against r²SCAN": {"on_each_member's_sign": {"agree": 2, "disagree": 0}, "on_each_pair's_order": {"agree": 1, "disagree": 0}, "mean_difference": 0.795, "mean_absolute_difference_as_percent_of_the_mean_size": 0.3, "mean_absolute_difference_in_changes_between_members_as_percent_of_their_mean_size": 6.1}, "PBEsol against r²SCAN": {"on_each_member's_sign": {"agree": 2, "disagree": 0}, "on_each_pair's_order": {"agree": 1, "disagree": 0}, "mean_difference": -0.52, "mean_absolute_difference_as_percent_of_the_mean_size": 0.2, "mean_absolute_difference_in_changes_between_members_as_percent_of_their_mean_size": 4.1}}}, {"quantity": "shift from free MoO2Cl2's Mo bonded to 2 O and 2 Cl, in eV", "methods_and_checks": ["Plane-wave PAW DFT in VASP 6.6.1, as the difference of total energies with and without a core hole, corrected on a surface for the hole's periodic images. Each functional takes the same structure, which r²SCAN+rVV10 in our DFT code relaxed, mostly from a learned potential's proposal. Each element's binding energies are tied to one measured line, so the functionals' agreement on their size shows little, and it's their changes between members that test them. The runs have a frozen core, and on our test molecules r²SCAN's 2p shifts of Al, Si, P and S were on average 6 to 7% larger than all-electron PySCF's, by up to 0.6 eV, and some metals' were off by as large a share or more. A small shift whose initial- and final-state parts nearly cancel can be off by a larger one. A member with unlike atoms of an element gives the sort that its note names. Unless the quantity names an element, that atom can be of another element from one member to the next, as the one that binds comes first. Outside metals each face has its own zero, its vacuum level, so a change of binding energy between faces includes that of their potentials, and spectra wouldn't show it as it stands. Members can differ in their site and coverage, and their own records have the known errors."], "members": [{"member": "bare monoclinic HfO₂(-111)", "note": "3d5/2 of Mo in MoO2Cl2, bonded to 2 O and 2 Cl, and to 2 O of the surface; counted from free MoO2Cl2's Mo bonded to 2 O and 2 Cl; its own record has a doubt; its sort is unchecked against measurements. Its energy was slow to settle, probably as electrons drifted into a level that the hole pulls down, so every functional's value may include some or all of that transfer.", "r²SCAN": -2.01, "HSE06": -1.86, "PBEsol": -2.05}, {"member": "bare monoclinic HfO₂(001)", "note": "3d5/2 of Mo in MoO2Cl2, bonded to 2 O and 2 Cl, and to 2 O of the surface; counted from free MoO2Cl2's Mo bonded to 2 O and 2 Cl; its own record has a doubt; its sort is unchecked against measurements. Its energy was slow to settle, probably as electrons drifted into a level that the hole pulls down, so every functional's value may include some or all of that transfer.", "r²SCAN": -1.53, "HSE06": -1.4, "PBEsol": -1.58}], "agreement": {"margin": 0.1, "all methods": {"on_each_member's_sign": {"agree": 2, "disagree": 0}, "on_each_pair's_order": {"agree": 1, "disagree": 0}}, "HSE06 against r²SCAN": {"on_each_member's_sign": {"agree": 2, "disagree": 0}, "on_each_pair's_order": {"agree": 1, "disagree": 0}, "mean_difference": 0.14, "mean_absolute_difference_as_percent_of_the_mean_size": 7.9, "mean_absolute_difference_in_changes_between_members_as_percent_of_their_mean_size": 4.2}, "PBEsol against r²SCAN": {"on_each_member's_sign": {"agree": 2, "disagree": 0}, "on_each_pair's_order": {"agree": 1, "disagree": 0}, "mean_difference": -0.045, "mean_absolute_difference_as_percent_of_the_mean_size": 2.5, "mean_absolute_difference_in_changes_between_members_as_percent_of_their_mean_size": 2.1}}}, {"quantity": "Cl 2p3/2 binding energy from the clean face's vacuum level, in eV", "methods_and_checks": ["Plane-wave PAW DFT in VASP 6.6.1, as the difference of total energies with and without a core hole, corrected on a surface for the hole's periodic images. Each functional takes the same structure, which r²SCAN+rVV10 in our DFT code relaxed, mostly from a learned potential's proposal. Each element's binding energies are tied to one measured line, so the functionals' agreement on their size shows little, and it's their changes between members that test them. The runs have a frozen core, and on our test molecules r²SCAN's 2p shifts of Al, Si, P and S were on average 6 to 7% larger than all-electron PySCF's, by up to 0.6 eV, and some metals' were off by as large a share or more. A small shift whose initial- and final-state parts nearly cancel can be off by a larger one. A member with unlike atoms of an element gives the sort that its note names. Unless the quantity names an element, that atom can be of another element from one member to the next, as the one that binds comes first. Outside metals each face has its own zero, its vacuum level, so a change of binding energy between faces includes that of their potentials, and spectra wouldn't show it as it stands. Members can differ in their site and coverage, and their own records have the known errors."], "members": [{"member": "bare monoclinic HfO₂(-111)", "note": "2p3/2 of Cl in MoO2Cl2, bonded to Mo, and to Hf of the surface; its sort is unchecked against measurements", "r²SCAN": 203.88, "HSE06": 203.95, "PBEsol": 203.93}, {"member": "bare monoclinic HfO₂(001)", "note": "2p3/2 of Cl in MoO2Cl2, bonded to Mo, and to Hf of the surface; its own record has a doubt; its sort is unchecked against measurements", "r²SCAN": 203.81, "HSE06": 203.85, "PBEsol": 203.89}], "agreement": {"margin": 0.1, "all methods": {"on_each_member's_sign": {"agree": 2, "disagree": 0}, "on_each_pair's_order": {"agree": 0, "disagree": 0, "too_close_to_tell": 1}}, "HSE06 against r²SCAN": {"on_each_member's_sign": {"agree": 2, "disagree": 0}, "on_each_pair's_order": {"agree": 0, "disagree": 0, "too_close_to_tell": 1}, "mean_difference": 0.055, "mean_absolute_difference_as_percent_of_the_mean_size": 0.0, "mean_absolute_difference_in_changes_between_members_as_percent_of_their_mean_size": null}, "PBEsol against r²SCAN": {"on_each_member's_sign": {"agree": 2, "disagree": 0}, "on_each_pair's_order": {"agree": 0, "disagree": 0, "too_close_to_tell": 1}, "mean_difference": 0.065, "mean_absolute_difference_as_percent_of_the_mean_size": 0.0, "mean_absolute_difference_in_changes_between_members_as_percent_of_their_mean_size": null}}}, {"quantity": "shift from free MoO2Cl2's Cl bonded to Mo, in eV", "methods_and_checks": ["Plane-wave PAW DFT in VASP 6.6.1, as the difference of total energies with and without a core hole, corrected on a surface for the hole's periodic images. Each functional takes the same structure, which r²SCAN+rVV10 in our DFT code relaxed, mostly from a learned potential's proposal. Each element's binding energies are tied to one measured line, so the functionals' agreement on their size shows little, and it's their changes between members that test them. The runs have a frozen core, and on our test molecules r²SCAN's 2p shifts of Al, Si, P and S were on average 6 to 7% larger than all-electron PySCF's, by up to 0.6 eV, and some metals' were off by as large a share or more. A small shift whose initial- and final-state parts nearly cancel can be off by a larger one. A member with unlike atoms of an element gives the sort that its note names. Unless the quantity names an element, that atom can be of another element from one member to the next, as the one that binds comes first. Outside metals each face has its own zero, its vacuum level, so a change of binding energy between faces includes that of their potentials, and spectra wouldn't show it as it stands. Members can differ in their site and coverage, and their own records have the known errors."], "members": [{"member": "bare monoclinic HfO₂(-111)", "note": "2p3/2 of Cl in MoO2Cl2, bonded to Mo, and to Hf of the surface; counted from free MoO2Cl2's Cl bonded to Mo; its sort is unchecked against measurements", "r²SCAN": -2.67, "HSE06": -2.64, "PBEsol": -2.64}, {"member": "bare monoclinic HfO₂(001)", "note": "2p3/2 of Cl in MoO2Cl2, bonded to Mo, and to Hf of the surface; counted from free MoO2Cl2's Cl bonded to Mo; its own record has a doubt; its sort is unchecked against measurements", "r²SCAN": -2.73, "HSE06": -2.73, "PBEsol": -2.67}], "agreement": {"margin": 0.1, "all methods": {"on_each_member's_sign": {"agree": 2, "disagree": 0}, "on_each_pair's_order": {"agree": 0, "disagree": 0, "too_close_to_tell": 1}}, "HSE06 against r²SCAN": {"on_each_member's_sign": {"agree": 2, "disagree": 0}, "on_each_pair's_order": {"agree": 0, "disagree": 0, "too_close_to_tell": 1}, "mean_difference": 0.015, "mean_absolute_difference_as_percent_of_the_mean_size": 0.6, "mean_absolute_difference_in_changes_between_members_as_percent_of_their_mean_size": null}, "PBEsol against r²SCAN": {"on_each_member's_sign": {"agree": 2, "disagree": 0}, "on_each_pair's_order": {"agree": 0, "disagree": 0, "too_close_to_tell": 1}, "mean_difference": 0.045, "mean_absolute_difference_as_percent_of_the_mean_size": 1.7, "mean_absolute_difference_in_changes_between_members_as_percent_of_their_mean_size": null}}}, {"quantity": "O 1s binding energy from the clean face's vacuum level, in eV", "methods_and_checks": ["Plane-wave PAW DFT in VASP 6.6.1, as the difference of total energies with and without a core hole, corrected on a surface for the hole's periodic images. Each functional takes the same structure, which r²SCAN+rVV10 in our DFT code relaxed, mostly from a learned potential's proposal. Each element's binding energies are tied to one measured line, so the functionals' agreement on their size shows little, and it's their changes between members that test them. The runs have a frozen core, and on our test molecules r²SCAN's 2p shifts of Al, Si, P and S were on average 6 to 7% larger than all-electron PySCF's, by up to 0.6 eV, and some metals' were off by as large a share or more. A small shift whose initial- and final-state parts nearly cancel can be off by a larger one. A member with unlike atoms of an element gives the sort that its note names. Unless the quantity names an element, that atom can be of another element from one member to the next, as the one that binds comes first. Outside metals each face has its own zero, its vacuum level, so a change of binding energy between faces includes that of their potentials, and spectra wouldn't show it as it stands. Members can differ in their site and coverage, and their own records have the known errors."], "members": [{"member": "bare monoclinic HfO₂(-111)", "note": "1s of O in MoO2Cl2, bonded to Mo, and to Hf of the surface; its sort is unchecked against measurements", "r²SCAN": 536.05, "HSE06": 536.08, "PBEsol": 536.14}, {"member": "bare monoclinic HfO₂(001)", "note": "1s of O in MoO2Cl2, bonded to Mo, and to Hf of the surface; its own record has a doubt; its sort is unchecked against measurements", "r²SCAN": 536.39, "HSE06": 536.38, "PBEsol": 536.47}], "agreement": {"margin": 0.1, "all methods": {"on_each_member's_sign": {"agree": 2, "disagree": 0}, "on_each_pair's_order": {"agree": 1, "disagree": 0}}, "HSE06 against r²SCAN": {"on_each_member's_sign": {"agree": 2, "disagree": 0}, "on_each_pair's_order": {"agree": 1, "disagree": 0}, "mean_difference": 0.01, "mean_absolute_difference_as_percent_of_the_mean_size": 0.0, "mean_absolute_difference_in_changes_between_members_as_percent_of_their_mean_size": 11.8}, "PBEsol against r²SCAN": {"on_each_member's_sign": {"agree": 2, "disagree": 0}, "on_each_pair's_order": {"agree": 1, "disagree": 0}, "mean_difference": 0.085, "mean_absolute_difference_as_percent_of_the_mean_size": 0.0, "mean_absolute_difference_in_changes_between_members_as_percent_of_their_mean_size": 2.9}}}, {"quantity": "shift from free MoO2Cl2's O bonded to Mo, in eV", "methods_and_checks": ["Plane-wave PAW DFT in VASP 6.6.1, as the difference of total energies with and without a core hole, corrected on a surface for the hole's periodic images. Each functional takes the same structure, which r²SCAN+rVV10 in our DFT code relaxed, mostly from a learned potential's proposal. Each element's binding energies are tied to one measured line, so the functionals' agreement on their size shows little, and it's their changes between members that test them. The runs have a frozen core, and on our test molecules r²SCAN's 2p shifts of Al, Si, P and S were on average 6 to 7% larger than all-electron PySCF's, by up to 0.6 eV, and some metals' were off by as large a share or more. A small shift whose initial- and final-state parts nearly cancel can be off by a larger one. A member with unlike atoms of an element gives the sort that its note names. Unless the quantity names an element, that atom can be of another element from one member to the next, as the one that binds comes first. Outside metals each face has its own zero, its vacuum level, so a change of binding energy between faces includes that of their potentials, and spectra wouldn't show it as it stands. Members can differ in their site and coverage, and their own records have the known errors."], "members": [{"member": "bare monoclinic HfO₂(-111)", "note": "1s of O in MoO2Cl2, bonded to Mo, and to Hf of the surface; counted from free MoO2Cl2's O bonded to Mo; its sort is unchecked against measurements", "r²SCAN": -2.35, "HSE06": -2.37, "PBEsol": -2.32}, {"member": "bare monoclinic HfO₂(001)", "note": "1s of O in MoO2Cl2, bonded to Mo, and to Hf of the surface; counted from free MoO2Cl2's O bonded to Mo; its own record has a doubt; its sort is unchecked against measurements", "r²SCAN": -2.01, "HSE06": -2.06, "PBEsol": -2.0}], "agreement": {"margin": 0.1, "all methods": {"on_each_member's_sign": {"agree": 2, "disagree": 0}, "on_each_pair's_order": {"agree": 1, "disagree": 0}}, "HSE06 against r²SCAN": {"on_each_member's_sign": {"agree": 2, "disagree": 0}, "on_each_pair's_order": {"agree": 1, "disagree": 0}, "mean_difference": -0.035, "mean_absolute_difference_as_percent_of_the_mean_size": 1.6, "mean_absolute_difference_in_changes_between_members_as_percent_of_their_mean_size": 8.8}, "PBEsol against r²SCAN": {"on_each_member's_sign": {"agree": 2, "disagree": 0}, "on_each_pair's_order": {"agree": 1, "disagree": 0}, "mean_difference": 0.02, "mean_absolute_difference_as_percent_of_the_mean_size": 0.9, "mean_absolute_difference_in_changes_between_members_as_percent_of_their_mean_size": 5.9}}}, {"quantity": "shift from the substrate's own line, of a surface atom that the species has changed, in eV", "methods_and_checks": ["Plane-wave PAW DFT in VASP 6.6.1, as the difference of total energies with and without a core hole, corrected on a surface for the hole's periodic images. Each functional takes the same structure, which r²SCAN+rVV10 in our DFT code relaxed, mostly from a learned potential's proposal. Each element's binding energies are tied to one measured line, so the functionals' agreement on their size shows little, and it's their changes between members that test them. The runs have a frozen core, and on our test molecules r²SCAN's 2p shifts of Al, Si, P and S were on average 6 to 7% larger than all-electron PySCF's, by up to 0.6 eV, and some metals' were off by as large a share or more. A small shift whose initial- and final-state parts nearly cancel can be off by a larger one. A member with unlike atoms of an element gives the sort that its note names. Unless the quantity names an element, that atom can be of another element from one member to the next, as the one that binds comes first. Outside metals each face has its own zero, its vacuum level, so a change of binding energy between faces includes that of their potentials, and spectra wouldn't show it as it stands. Members can differ in their site and coverage, and their own records have the known errors."], "members": [{"member": "bare monoclinic HfO₂(-111)", "note": "4f7/2 of surface Hf bonded to 6 O, and to O of the species; its sort is unchecked against measurements", "r²SCAN": -0.05, "HSE06": -0.04, "PBEsol": -0.06}, {"member": "bare monoclinic HfO₂(001)", "note": "4f7/2 of surface Hf bonded to 4 O, and to O of the species; its own record has a doubt; its sort is unchecked against measurements", "r²SCAN": -0.13, "HSE06": -0.12, "PBEsol": -0.1}], "agreement": {"margin": 0.1, "all methods": {"on_each_member's_sign": {"agree": 0, "disagree": 0, "too_close_to_tell": 2}, "on_each_pair's_order": {"agree": 0, "disagree": 0, "too_close_to_tell": 1}}, "HSE06 against r²SCAN": {"on_each_member's_sign": {"agree": 1, "disagree": 0, "too_close_to_tell": 1}, "on_each_pair's_order": {"agree": 0, "disagree": 0, "too_close_to_tell": 1}, "mean_difference": 0.01, "mean_absolute_difference_as_percent_of_the_mean_size": null, "mean_absolute_difference_in_changes_between_members_as_percent_of_their_mean_size": null}, "PBEsol against r²SCAN": {"on_each_member's_sign": {"agree": 0, "disagree": 0, "too_close_to_tell": 2}, "on_each_pair's_order": {"agree": 0, "disagree": 0, "too_close_to_tell": 1}, "mean_difference": 0.01, "mean_absolute_difference_as_percent_of_the_mean_size": null, "mean_absolute_difference_in_changes_between_members_as_percent_of_their_mean_size": null}}}]}